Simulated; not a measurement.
{"formula": "Zn3BeTe4", "space_group": "P-43m", "property": "lattice thermal conductivity", "of": {"temperature_K": 300}, "method": {"name": "the phonons' Boltzmann equation with three-phonon, four-phonon and isotope scattering, and wave-like tunnelling between branches, on forces from r²SCAN+rVV10", "program": "The DFT code, phono3py 4.13 and FourPhonon 1.3, with our own scripts for the force constants", "known_error": "In our test of r²SCAN near 300 K on 44 crystals that are bonded in three dimensions, it lay typically 13% above single crystals' measured values and 50% above polycrystals', and one in ten was off by a factor of 2."}, "notes": ["Zn and Be are ordered here on sites with like surroundings, over which a real sample may mix them at random. The conductivity is the ordered model's. Scattering by disorder is left out, so the disordered alloy's may be several times lower, above all where it mixes unlike masses.", "The conductivity is a mean over directions, for the perfect lattice as it is at 0 K, whether or not that survives to this temperature.", "The force constants were fitted to the forces in 78 randomly displaced supercells, with Born charges found by perturbation theory with r²SCAN.", "The strongest bonds set the cubic forces' share, which says little of a loosely held atom.", "The carriers' medians are weighted by the heat that each mode carries, and that of the free path needn't be the product of the other two. These medians follow whichever modes still carry the heat, so more scattering can raise them.", "Branches are counted from the lowest at each wavevector.", "The phonons' mesh has 1,331 wavevectors, and a listed mode's share of the heat is that of all its equivalent wavevectors together. The modes nearest Γ also stand for the longer waves that the mesh misses, so their shares, and those of the lowest frequencies, depend on the mesh. The four-phonon rates are sampled at random, so the lifetime and share of a mode that is scattered mostly that way can be far off.", "Tunnelling between branches is in the conductivity, and is left out of the shares of the heat and of the medians.", "The grains' walls are taken to scatter every phonon.", "Wavevectors q are in the reciprocal axes of the conventional cell.", "The values leave out spin–orbit coupling.", "The remaining notes are on the crystal's structure and ground state.", "The gap in r²SCAN+rVV10 is typically 20 to 30% too narrow, by our tests.", "With spin–orbit coupling a gap in r²SCAN+rVV10 is usually too narrow, so it needn't be nearer the real one than the gap without."], "values": {"conductivity_W_per_m_K": 16, "isotopically_pure_conductivity_W_per_m_K": 17, "conductivity_in_100_nm_grains_W_per_m_K": 6.2, "frequency_below_which_heat_is_carried_in_100_nm_grains_cm-1": {"50%": 57, "90%": 98}, "percent_of_heat_by_the_lowest_three_branches_in_100_nm_grains": 52, "lattice_thermal_diffusivity_mm2_per_s": 11, "isochoric_heat_capacity_MJ_per_m3_K": 1.45, "heat_carriers": {"median_free_path_nm": 280, "median_speed_km_per_s": 2.1, "median_lifetime_ps": 140, "percent_of_heat_capacity_that_carries_half_the_heat": 1.2}, "frequency_below_which_heat_is_carried_cm-1": {"50%": 36, "90%": 79}, "percent_of_heat_by_frequency_cm-1": {"0 to 20": 16, "20 to 30": 25, "30 to 40": 17, "40 to 50": 12, "50 to 60": 7, "60 to 70": 6, "70 to 80": 7, "80 to 90": 5, "90 to 100": 1, "over 100": 4}, "percent_of_heat_by_branch": {"1": 30, "2": 23, "3": 23, "4": 2, "5": 2, "6": 6, "7 to 24": 14}, "modes_that_carry_the_most_heat": [{"branch": 3, "at": "q = (1/11, 1/11, 0)", "equivalent_wavevectors": 12, "frequency_cm-1": 30, "speed_km_per_s": 4.0, "lifetime_ps": 300, "percent_of_heat": 8.1}, {"branch": 3, "at": "q = (1/11, 0, 0)", "equivalent_wavevectors": 6, "frequency_cm-1": 19, "speed_km_per_s": 3.8, "lifetime_ps": 430, "percent_of_heat": 6.1}, {"branch": 1, "at": "q = (2/11, 1/11, 0)", "equivalent_wavevectors": 24, "frequency_cm-1": 23, "speed_km_per_s": 2.3, "lifetime_ps": 250, "percent_of_heat": 3.5}, {"branch": 2, "at": "q = (2/11, 1/11, 0)", "equivalent_wavevectors": 24, "frequency_cm-1": 29, "speed_km_per_s": 2.3, "lifetime_ps": 220, "percent_of_heat": 3.3}, {"branch": 1, "at": "q = (2/11, 1/11, 1/11)", "equivalent_wavevectors": 24, "frequency_cm-1": 25, "speed_km_per_s": 2.1, "lifetime_ps": 250, "percent_of_heat": 2.8}, {"branch": 1, "at": "q = (1/11, 1/11, 0)", "equivalent_wavevectors": 12, "frequency_cm-1": 13, "speed_km_per_s": 1.8, "lifetime_ps": 500, "percent_of_heat": 2.6}, {"branch": 1, "at": "q = (3/11, 2/11, 1/11)", "equivalent_wavevectors": 48, "frequency_cm-1": 34, "speed_km_per_s": 1.8, "lifetime_ps": 180, "percent_of_heat": 2.6}, {"branch": 2, "at": "q = (2/11, 1/11, 1/11)", "equivalent_wavevectors": 24, "frequency_cm-1": 27, "speed_km_per_s": 1.9, "lifetime_ps": 260, "percent_of_heat": 2.5}], "heat_capacity_weighted_anharmonic_linewidth_percent_of_frequency": 0.66, "cubic_forces_at_classical_thermal_displacements_percent_of_harmonic": 20, "four_phonon_percent_of_heat_carrying_phonons_scattering": 16, "tunnelling_percent_of_conductivity": 1}, "structure": {"cell": {"a": 5.972}, "sites": [["Zn", "3c", 0, 0.5, 0.5], ["Be", "1a", 0, 0, 0], ["Te", "4e", 0.2393, 0.2393, 0.2393]], "relaxed_in": "r²SCAN+rVV10", "starting_structure": "a calculated one, made by putting other elements into a structure from the Materials Project or the Crystallography Open Database and relaxing it with the learned potential PET-OMat"}, "ground_state": {"method": "r²SCAN+rVV10", "program": "dft", "energy_above_hull_meV_per_atom": 12, "magnetic_order": "none"}, "notes_on_the_results": {"notes": ["The conductivity would be 77% higher without four-phonon scattering, and 1% lower in the relaxation-time approximation. The rise without four-phonon scattering is more than those collisions' share suggests, partly since it rests on modes with little other scattering, which are sampled coarsely.", "Our own correction for the longest sound waves, which phono3py's mesh samples poorly, gives 10% of the conductivity.", "By the fitted force constants, the lowest optical mode at Γ is 59 cm⁻¹, with 55% of its kinetic energy on Te and 45% on Zn; and the lowest mode of the waves that double the cell, at R, is 45 cm⁻¹, with 60% of its kinetic energy on Te and 40% on Zn.", "A separate calculation of its harmonic spectrum, by frozen waves, found no imaginary mode at its own wavevectors."]}, "run_times": {"this_property": ["Drawing of randomly displaced supercells: 1 s on 4 vCPUs (AMD EPYC).", "r²SCAN+rVV10 single point, 56 runs: from 5 s (32 atoms, 2×2×2 k-mesh) to 29 s (40 atoms, 18 k-points) on 16 vCPUs, summing to 11 min.", "r²SCAN+rVV10 single point, 26 runs: from 8 s (24 atoms, 2×2×2 k-mesh) to 37 s (32 atoms, 6 k-points) on 4 vCPUs, summing to 8.7 min.", "r²SCAN DFPT permittivity and Born charges with their ground state (8 atoms, 5×5×5 k-mesh, further k-points of its own for the field's response): 41 s on 4 vCPUs (Intel Xeon 6975P-C).", "phono3py and FourPhonon, phonon Boltzmann transport with three-phonon scattering and randomly sampled four-phonon processes, after a fit of force constants to given forces (8 atoms, 1,331 three-phonon q-points): 54 s on 16 vCPUs (AMD EPYC).", "Together these used 3.9 vCPU-hours."]}}